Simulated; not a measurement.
{"formula": "Ba2Zn2SnAs4", "space_group": "C2/m", "property": "band gap", "method": {"name": "HSE06, without phonons or spin–orbit coupling, but for the values that name the coupling", "program": "dft", "known_error": "In our tests HSE06 closed several narrow gaps, of up to 0.3 eV, and an optical one of 0.75 eV. A zero can also be false where the real crystal has a lower symmetry."}, "caution": "The crystal's structure or ground state is in some doubt; see the notes after the results.", "structure": {"cell": {"a": 16.375, "b": 4.425, "c": 6.792, "beta": 112.01}, "sites": [["Ba", "4i", 0.145, 0, 0.5822], ["Zn", "4i", 0.3356, 0, 0.0285], ["Sn", "2a", 0, 0, 0], ["As", "4i", 0.1999, 0, 0.1624], ["As", "4i", 0.4937, 0, 0.3001]], "relaxed_in": "r²SCAN+rVV10", "starting_structure": "a calculated one from the Alexandria database"}, "values": {"band_gap_eV": 0.0, "band_gap_with_spin_orbit_eV": 0.0}, "ground_state": {"method": "r²SCAN+rVV10", "program": "dft", "energy_above_hull_meV_per_atom": 78, "band_gap_eV": 0.0, "band_gap_with_spin_orbit_eV": 0.0, "magnetic_order": "none"}, "notes_on_the_results": {"notes": ["The valence and conduction bands overlap, by at least 0.03 eV.", "When HSE06 is made self-consistent with spin–orbit coupling, any gap is still under 0.05 eV.", "The remaining notes are on the crystal's structure and ground state.", "The ground state's bands, in r²SCAN+rVV10, touch or overlap only slightly, and that functional can close a real gap."]}, "run_times": {"this_property": ["HSE06 single point with band energies (9 atoms, 72 k-points, bands at 5 k-points): 28 s on 16 vCPUs (AMD EPYC).", "HSE06+SOC single point with band energies (9 atoms, 72 k-points, bands at 3 k-points): 2.2 min on 32 vCPUs (AMD EPYC).", "Together these used 77 vCPU-minutes."]}}